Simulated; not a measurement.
{"formula": "Cd2Ru(CN)6", "space_group": "P-31m", "property": "relaxed structure and formation energy", "method": {"name": "r²SCAN", "program": "dft", "known_error": "On compounds other than oxides and halides in our tests, it missed measured formation enthalpies by 0.06 eV per atom and volumes by 1.6% on average. Its competing phases and elements may have used any of our builds. Put on one zero, their energies agreed within 0.13 meV per atom in nine of ten, but about one magnetic run in fifty ended in another state."}, "notes": ["A learned potential took the relaxation's first steps, and DFT finished it. No distortion of lower symmetry was looked for, except any that an order of spins or orbitals brings, so the crystal may be unstable against one.", "The hull is built from a list of measured and predicted phases of these elements, in the same method. Most of those were relaxed by a learned potential and then loosely by DFT, which in a few left the potential's cell as it was.", "In our tests the cohesive energies of 22 transition metals missed by 0.4 eV per atom on average, and a compound carries its elements' errors in proportion.", "The formation energy is relative to hcp Cd, hcp Ru, graphite and N₂ molecules.", "Our list of phases has no other structure of this formula, so none was compared.", "The relaxed crystal is itself among the listed phases, one from the Materials Project.", "The gap in r²SCAN is typically 20 to 30% too narrow, by our tests."], "structure": {"cell": {"a": 6.355, "c": 6.623}, "sites": [["Cd", "2c", "1/3", "2/3", 0], ["Ru", "1b", 0, 0, 0.5], ["C", "6k", 0.2494, 0, 0.3155], ["N", "6k", 0.3846, 0, 0.1949]], "relaxed_in": "r²SCAN", "before_relaxation": {"source": "a calculated one from the Open Quantum Materials Database", "space_group": "P-31m", "cell": {"a": 6.341, "c": 6.572}, "sites": [["Cd", "2c", "1/3", "2/3", 0], ["Ru", "1b", 0, 0, 0.5], ["C", "6k", 0.2532, 0, 0.3182], ["N", "6k", 0.3962, 0, 0.2021]]}}, "values": {"formation_energy_eV_per_atom": 0.12, "energy_above_hull_meV_per_atom": 133, "cohesive_energy_eV_per_atom": 5.4, "band_gap_eV": 3.17, "gap_is_direct": true, "least_direct_gap_eV": 3.17, "density_g_per_cm3": 3.46, "volume_Å3_per_atom": 15.44, "magnetic_order": "none", "dimensions_of_bonding": 3, "is_polar": false, "nearest_neighbours_Å": {"C–N": 1.17, "Ru–C": 2.0, "Cd–N": 2.36}, "neighbours": {"Cd": "6 N at 2.36 Å [CdN₆ octahedron, angles 78 to 98°]", "Ru": "6 C at 2.00 Å [RuC₆ octahedron, angles 87 to 93°]", "C": "1 N at 1.17 Å and 1 Ru at 2.00 Å (N–C–Ru 175°)", "N": "1 C at 1.17 Å and 2 Cd at 2.36 Å"}, "shortest_distances_of_other_pairs_Å": {"Cd–Cd": 3.67}, "lowest_mixture_of_other_formulas": [{"formula": "CdCN2", "space_group": "R-3m", "share_of_atoms": 0.533, "formation_energy_eV_per_atom": -0.021, "structure_is_from": "the Materials Project"}, {"formula": "C", "share_of_atoms": 0.267}, {"formula": "N2", "space_group": "Pa-3", "share_of_atoms": 0.133, "formation_energy_eV_per_atom": -0.016, "structure_is_from": "the Materials Project"}, {"formula": "Ru", "share_of_atoms": 0.067}], "energy_above_that_mixture_meV_per_atom": 133}, "notes_on_the_results": {"notes": ["Through its 6 N, Cd shares edges with 3 Cd. That count leaves out Ru and C.", "No moments survive from a start with parallel spins.", "The band gap is direct, at Γ."]}, "run_times": {"relaxation_and_ground_state": ["r²SCAN single point, 2 runs (15 atoms): 15 s (4×4×4 k-mesh, spin-polarised) and 15 s (192 k-points) on 4 vCPUs (AMD EPYC).", "r²SCAN relaxation (15 atoms, 4×4×4 k-mesh, 6 steps): 16 s on 4 vCPUs (AMD EPYC).", "r²SCAN single point with band energies (15 atoms, 4×4×4 k-mesh, bands at 62 k-points): 8 s on 16 vCPUs (AMD EPYC).", "r²SCAN single point with band energies (15 atoms, 4×4×4 k-mesh, bands at 3 k-points): 8 s on 4 vCPUs (AMD EPYC).", "Together these used 5.7 vCPU-minutes."]}}